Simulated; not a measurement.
{"formula": "AgNO3", "space_group": "R-3c", "property": "relaxed structure and formation energy", "method": {"name": "r²SCAN", "program": "dft", "known_error": "On oxides and halides in our tests, it missed measured formation enthalpies by 0.07 eV per atom and volumes by 1% on average. Its competing phases and elements may have used any of our builds. Put on one zero, their energies agreed within 0.13 meV per atom in nine of ten, but about one magnetic run in fifty ended in another state."}, "notes": ["A learned potential took the relaxation's first steps, and DFT finished it. No distortion of lower symmetry was looked for, except any that an order of spins or orbitals brings, so the crystal may be unstable against one.", "The hull is built from a list of measured and predicted phases of these elements, in the same method. Most of those were relaxed by a learned potential and then loosely by DFT, which in a few left the potential's cell as it was.", "In our tests the cohesive energies of 22 transition metals missed by 0.4 eV per atom on average, and a compound carries its elements' errors in proportion.", "The formation energy is relative to fcc Ag, N₂ molecules and O₂ molecules.", "r²SCAN puts Cu's and Ag's filled d levels too high, so such a compound's gap is typically 0.8 to 1.5 eV too narrow, and can close."], "structure": {"cell": {"a": 5.154, "c": 17.066}, "sites": [["Ag", "6b", 0, 0, 0], ["N", "6a", 0, 0, 0.25], ["O", "18e", 0.2438, 0, 0.25]], "relaxed_in": "r²SCAN", "before_relaxation": {"source": "a calculated one from the Alexandria database", "space_group": "R-3c", "cell": {"a": 5.236, "c": 17.633}, "sites": [["Ag", "6b", 0, 0, 0], ["N", "6a", 0, 0, 0.25], ["O", "18e", 0.2431, 0, 0.25]]}}, "values": {"formation_energy_eV_per_atom": -0.293, "energy_above_hull_meV_per_atom": 8, "cohesive_energy_eV_per_atom": 3.53, "band_gap_eV": 2.06, "gap_is_direct": false, "least_direct_gap_eV": 2.17, "density_g_per_cm3": 4.31, "volume_Å3_per_atom": 13.09, "magnetic_order": "none", "dimensions_of_bonding": 3, "is_polar": false, "nearest_neighbours_Å": {"N–O": 1.26, "Ag–O": 2.45}, "neighbours": {"Ag": "6 O at 2.45 Å [AgO₆ octahedron]", "N": "3 O at 1.26 Å", "O": "1 N at 1.26 Å and 2 Ag at 2.45 Å"}, "lowest_mixture_of_other_formulas": [{"formula": "Ag(NO3)2", "space_group": "P2_1/c", "share_of_atoms": 0.847, "formation_energy_eV_per_atom": -0.252, "structure_is_by_analogy": true}, {"formula": "Ag3O", "space_group": "P-31m", "share_of_atoms": 0.141, "formation_energy_eV_per_atom": -0.128, "structure_is_from": "the Materials Project"}, {"formula": "N2", "space_group": "Pa-3", "share_of_atoms": 0.012, "formation_energy_eV_per_atom": -0.016, "structure_is_from": "the Materials Project"}], "energy_above_that_mixture_meV_per_atom": -60}, "measured": ["Measured on AgNO3 (Pbca): density 4.35 g/cm³ (298 K).", "Measured on AgNO3 (orthorhombic, Pbca): density 4352 kg/m³ (293 K).", "Measured on AgNO3 (orthorhombic, Pbca): density 4.35 g/cm³.", "Measured on AgNO3 (Pbca): formation enthalpy -123.1 kJ/mol (298 K).", "Measured on AgNO3 (Pbca): formation enthalpy -129.39 kJ/mol (298 K).", "Measured on AgNO3 (Pbca): formation enthalpy -124.4 kJ/mol (298 K).", "Measured on AgNO3 (Pbca): volume 12.97 Å³/atom (diffraction)."], "notes_on_the_results": {"notes": ["Through its 6 O, Ag shares corners with 6 Ag (Ag–O–Ag 115°) and 6 N. Through its 3 O, N shares corners with 6 Ag.", "The crystal lies 8 meV per atom above another structure of this formula, one from the Materials Project in space group Pbca. That structure has a formation energy of −0.300 eV per atom and 12.7 Å³ per atom, and is listed with 40 atoms in its primitive cell. On its own mesh of k-points, that structure's gap is 2.4 eV in r²SCAN.", "No moments survive from a start with parallel spins.", "The band gap is indirect, from the zone-boundary point k = (0, 0.5, 1) to Γ. The least direct gap lies at Γ. Here k is in the reciprocal axes of the conventional cell."]}, "run_times": {"relaxation_and_ground_state": ["The learned potential PET-MAD, first guess at the structure, which DFT may not use (10 atoms): 12 s on 4 vCPUs (AMD EPYC).", "r²SCAN single point, 2 runs (10 atoms): 14 s (108 k-points, spin-polarised) and 14 s (320 k-points) on 4 vCPUs (Intel Xeon).", "r²SCAN relaxation (10 atoms, 108 k-points, 5 steps): 12 s on 4 vCPUs (Intel Xeon).", "r²SCAN single point with band energies, 2 runs (10 atoms, 108 k-points): 8 s (bands at 8 k-points) and 12 s (bands at 65 k-points) on 4 vCPUs (Intel Xeon).", "Together these used 4.8 vCPU-minutes."]}}